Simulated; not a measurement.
{"formula": "KLiHfO3", "space_group": "Cmcm", "property": "relaxed structure and formation energy", "method": {"name": "r²SCAN", "program": "dft", "known_error": "On oxides and halides in our tests, it missed measured formation enthalpies by 0.07 eV per atom and volumes by 1% on average. Its competing phases and elements may have used any of our builds. Put on one zero, their energies agreed within 0.13 meV per atom in nine of ten, but about one magnetic run in fifty ended in another state."}, "notes": ["A learned potential took the relaxation's first steps, and DFT finished it. No distortion of lower symmetry was looked for, except any that an order of spins or orbitals brings, so the crystal may be unstable against one.", "The values with spin–orbit coupling rest on a further run, with no atom moved. All the others leave it out.", "The hull is built from a list of measured and predicted phases of these elements, in the same method. Most of those were relaxed by a learned potential and then loosely by DFT, which in a few left the potential's cell as it was.", "In our tests the cohesive energies of 22 transition metals missed by 0.4 eV per atom on average, and a compound carries its elements' errors in proportion.", "A label such as O1 counts that element's sites, in the structure's order.", "The formation energy is relative to bcc K, bcc Li, hcp Hf and O₂ molecules.", "Our list of phases has no other structure of this formula, so none was compared.", "The gap in r²SCAN is typically 20 to 30% too narrow, by our tests."], "values": {"formation_energy_eV_per_atom": -2.844, "energy_above_hull_meV_per_atom": 24, "cohesive_energy_eV_per_atom": 5.73, "band_gap_eV": 4.69, "gap_is_direct": false, "least_direct_gap_eV": 5.04, "density_g_per_cm3": 5.64, "volume_Å3_per_atom": 13.38, "magnetic_order": "none", "formation_energy_with_spin_orbit_eV_per_atom": -2.842, "band_gap_with_spin_orbit_eV": 4.68, "least_direct_gap_with_spin_orbit_eV": 5.02, "dimensions_of_bonding": 3, "is_polar": false, "nearest_neighbours_Å": {"Li–O": 1.85, "Hf–O": 2.11, "K–O": 2.8}, "neighbours": {"K": "8 O (2 at 2.80, 2 at 2.84 and 4 at 3.07 Å) and 2 Li at 3.07 Å [1 more O at 3.62 Å]", "Li": "4 O (2 at 1.85 and 2 at 1.91 Å) [LiO₄, with angles of 101, 116 and 139°]", "Hf": "6 O at 2.11 Å [HfO₆ octahedron, angles 80 to 100°]", "O1": "2 Li at 1.91 Å (116° apart), 2 Hf at 2.11 Å and 2 K at 2.84 Å", "O2": "1 Li at 1.85 Å, 2 Hf at 2.11 Å and 3 K (1 at 2.80 and 2 at 3.07 Å)"}, "shortest_distances_of_other_pairs_Å": {"Li–Hf": 2.72, "K–K": 3.24, "Li–Li": 3.24, "Hf–Hf": 3.24, "K–Hf": 3.76}, "lowest_mixture_of_other_formulas": [{"formula": "K3LiHf2O6", "space_group": "C2/m", "share_of_atoms": 0.667, "formation_energy_eV_per_atom": -2.799, "structure_is_by_analogy": true}, {"formula": "Li2HfO3", "space_group": "C2/c", "share_of_atoms": 0.333, "formation_energy_eV_per_atom": -3.007, "structure_is_from": "the Materials Project"}], "energy_above_that_mixture_meV_per_atom": 24}, "structure": {"cell": {"a": 3.241, "b": 11.891, "c": 8.331}, "sites": [["K", "4c", 0, 0.2742, 0.25], ["Li", "4c", 0, 0.5552, 0.25], ["Hf", "4a", 0, 0, 0], ["O", "4c", 0, 0.9701, 0.25], ["O", "8f", 0, 0.3905, 0.5424]], "relaxed_in": "r²SCAN", "before_relaxation": {"source": "a calculated one from the Alexandria database", "space_group": "Cmcm", "cell": {"a": 3.266, "b": 12.152, "c": 8.381}, "sites": [["K", "4c", 0, 0.2771, 0.25], ["Li", "4c", 0, 0.5559, 0.25], ["Hf", "4a", 0, 0, 0], ["O", "4c", 0, 0.9713, 0.25], ["O", "8f", 0, 0.3922, 0.5397]]}}, "notes_on_the_results": {"notes": ["Through its 4 O, Li shares edges with 4 Hf, and corners with 2 Li (Li–O–Li 116°). Through its 6 O, Hf shares edges with 4 Li and 2 Hf, and corners with 2 Hf (Hf–O–Hf 161°). That count leaves out K.", "No moments survive from a start with parallel spins.", "The band gap is indirect, from a point near k = (0.17, 0, 0.33) to the zone-boundary point k = (0.5, 0.5, 0). The least direct gap lies at a point near k = (0.44, 1, 0). Here k is in the reciprocal axes of the conventional cell."]}, "run_times": {"relaxation_and_ground_state": ["The learned potential PET-MAD, first guess at the structure, which DFT may not use (12 atoms): 14 s on 4 vCPUs (AMD EPYC).", "r²SCAN single point, 3 runs (12 atoms): from 4 s (48 k-points) to 15 s (81 k-points, spin-polarised) on 4 vCPUs, summing to 29 s.", "r²SCAN relaxation (12 atoms, 81 k-points, 5 steps): 8 s on 4 vCPUs (AMD EPYC).", "r²SCAN single point with band energies, 3 runs (12 atoms, 81 k-points): from 7 s (bands at 10 k-points) to 15 s (bands at 72 k-points) on 4 vCPUs, summing to 31 s.", "r²SCAN+SOC single point with band energies (12 atoms, 48 k-points, bands at 13 k-points): 9 s on 16 vCPUs (Intel Xeon).", "Together these used 7.9 vCPU-minutes."]}}